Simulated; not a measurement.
{"formula": "Ba4InI2Br", "space_group": "P2/m", "property": "relaxed structure and formation energy", "method": {"name": "r²SCAN+rVV10", "program": "dft"}, "notes": ["A learned potential took the relaxation's first steps, and DFT finished it. No distortion of lower symmetry was looked for, except any that an order of spins or orbitals brings, so the crystal may be unstable against one.", "The values with spin–orbit coupling rest on a further run, with no atom moved. All the others leave it out.", "The hull is built from a list of measured and predicted phases of these elements, in the same method. Most of those were relaxed by a learned potential and then loosely by DFT, which in a few left the potential's cell as it was.", "The states at the Fermi level are averaged over about 0.1 eV.", "A label such as Ba1 counts that element's sites, in the structure's order.", "The formation energy is relative to bcc Ba, fcc In, solid I₂ and solid Br₂.", "Our list of phases has no other structure of this formula, so none was compared."], "structure": {"cell": {"a": 8.472, "b": 4.765, "c": 8.864, "beta": 108.08}, "sites": [["Ba", "2m", 0.2521, 0, 0.7721], ["Ba", "2n", 0.2429, 0.5, 0.2331], ["In", "1a", 0, 0, 0], ["I", "1f", 0, 0.5, 0.5], ["I", "1g", 0.5, 0, 0.5], ["Br", "1e", 0.5, 0.5, 0]], "relaxed_in": "r²SCAN+rVV10", "before_relaxation": {"source": "a calculated one from the Alexandria database", "space_group": "P2/m", "cell": {"a": 8.663, "b": 4.826, "c": 9.01, "beta": 107.96}, "sites": [["Ba", "2m", 0.2488, 0, 0.7739], ["Ba", "2n", 0.2398, 0.5, 0.2315], ["In", "1a", 0, 0, 0], ["I", "1f", 0, 0.5, 0.5], ["I", "1g", 0.5, 0, 0.5], ["Br", "1e", 0.5, 0.5, 0]]}}, "values": {"formation_energy_eV_per_atom": -1.423, "energy_above_hull_meV_per_atom": 44, "cohesive_energy_eV_per_atom": 3.42, "band_gap_eV": 0.0, "states_at_fermi_level_per_eV_per_atom": 0.36, "unenhanced_sommerfeld_coefficient_mJ_per_K2_per_mol_of_atoms": 0.86, "density_g_per_cm3": 4.87, "volume_Å3_per_atom": 42.52, "magnetic_order": "none", "formation_energy_with_spin_orbit_eV_per_atom": -1.418, "band_gap_with_spin_orbit_eV": 0.0, "states_at_fermi_level_with_spin_orbit_per_eV_per_atom": 0.36, "dimensions_of_bonding": 3, "is_polar": false, "nearest_neighbours_Å": {"Ba–In": 3.36, "Ba–Br": 3.4, "Ba–I": 3.58}, "neighbours": {"Ba1": "1 In at 3.36 Å, 2 Br at 3.40 Å and 3 I (2 at 3.59 and 1 at 3.66 Å)", "Ba2": "2 In at 3.40 Å, 1 Br at 3.44 Å and 3 I (2 at 3.58 and 1 at 3.59 Å)", "In": "6 Ba (2 at 3.36 and 4 at 3.40 Å) [octahedron]", "I1": "6 Ba at 3.59 Å", "I2": "6 Ba (4 at 3.58 and 2 at 3.66 Å)", "Br": "6 Ba (4 at 3.40 and 2 at 3.44 Å)"}, "lowest_mixture_of_other_formulas": [{"formula": "BaIBr", "space_group": "Pnma", "share_of_atoms": 0.375, "formation_energy_eV_per_atom": -2.372, "structure_is_from": "the Materials Project"}, {"formula": "Ba5In2I2", "space_group": "Cmce", "share_of_atoms": 0.281, "formation_energy_eV_per_atom": -1.02, "structure_is_from": "Alexandria"}, {"formula": "Ba3In", "space_group": "P6_3/m", "share_of_atoms": 0.188, "formation_energy_eV_per_atom": -0.361, "structure_is_from": "OQMD"}, {"formula": "Ba5InI4", "space_group": "I4/m", "share_of_atoms": 0.156, "formation_energy_eV_per_atom": -1.428, "structure_is_from": "Alexandria"}], "energy_above_that_mixture_meV_per_atom": 44}, "notes_on_the_results": {"notes": ["Through its 3 I and 2 Br, Ba1 shares edges with 8 Ba, and corners with 9 Ba (Ba–Br/I–Ba 84 to 180°). Through its 3 I and 1 Br, Ba2 shares edges with 5 Ba, and corners with 10 Ba (Ba–Br/I–Ba 83 to 180°). That count leaves out In.", "No moments survive from a start with parallel spins."], "on_the_method": {"known_error": "On compounds with a large volume per atom in our tests, it missed measured formation enthalpies by 0.06 eV per atom and volumes by 1.7% on average. Its competing phases and elements may have used any of our builds. Put on one zero, their energies agreed within 0.13 meV per atom in nine of ten, but about one magnetic run in fifty ended in another state."}}, "run_times": {"relaxation_and_ground_state": ["The learned potential PET-MAD, first guess at the structure, which DFT may not use (8 atoms): 12 s on 4 vCPUs (Intel Xeon).", "r²SCAN+rVV10 single point, 2 runs (8 atoms): 19 s (96 k-points, light settings) and 32 s (32 k-points, spin-polarised) on 4 vCPUs (Intel Xeon).", "r²SCAN+rVV10 single point (8 atoms, 96 k-points, spin-polarised, light settings): 14 s on 16 vCPUs (Intel Xeon).", "r²SCAN+rVV10 relaxation, 2 runs (8 atoms): 21 s (120 k-points, 8 steps) and 37 s (280 k-points, 5 steps) on 16 vCPUs (Intel Xeon).", "r²SCAN+rVV10 single point with band energies (8 atoms, 140 k-points, bands at 216 k-points): 19 s on 16 vCPUs (Intel Xeon).", "r²SCAN+rVV10 single point with density of states (8 atoms, 54 k-points, 432-point k-mesh for the density of states): 5 s on 16 vCPUs (AMD EPYC).", "r²SCAN+rVV10+SOC single point with density of states (8 atoms, 54 k-points, 432-point k-mesh for the density of states): 52 s on 16 vCPUs (Intel Xeon).", "Together these used 44 vCPU-minutes."]}}